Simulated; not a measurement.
{"step": "Si–H → H in one of that atom's back bonds, in a cell of charge −1", "site": "a dangling bond on Si, backed by two O and one Si", "place": "0.9 Å into the amorphous SiO₂ from interface 1, Si(001) under SiO₂", "stack": "SiO₂ on Si(001) (model 2)", "series": ["H that leaves one passivated site, to end in a back bond (at H134, a dangling bond on Si, backed by two O and one Si) in a stack of SiO₂ on Si(001) (model 2), by the charge", "the step X–H → H in one of that atom's back bonds, in a cell of charge −1 (X is the site's own atom), at the dangling bonds in a stack of SiO₂ on Si(001) (model 2)"], "model": "The clean cell has 257 atoms and is 12.2 × 12.2 Å in the plane. It repeats 18 Å of Si and 12 Å of amorphous SiO₂, with no vacuum. In the plane the Si has r²SCAN's lattice constant (a = 5.444 Å). The film is one small, fully bonded network of about 2.2 g/cm³, which stands in for the glass. The channel's atoms with one, two and three bonds to O number 5, 4 and 3 at interface 1, and 3, 4 and 5 at interface 2. The cell is one of 48 networks that were annealed by switching bonds under a model of springs, with six H atoms on chosen sorts of site. The learned potential PET-MAD relaxed the lowest, and r²SCAN chose among eight for a low energy, a clean gap, a small field in the channel and a usual density. The cell was aged until 47 anneals and pushes with PET-MAD proposed nothing that r²SCAN put 0.01 eV lower. r²SCAN then relaxed its atoms and its period. A real interface has many local structures, and this is only one.", "method": "Plane-wave PAW DFT in our DFT code, with waves that fade out about a cutoff of 510 eV and end at 561, the one k-point (¼, ¼, ¼) and 0.01 eV of Gaussian smearing. A model of springs sketched routes for this step, with its possible partners and the sides from which they meet. A learned potential followed those, and proposed 2 routes. The meta-GGA r²SCAN took a single point at each one's top, and relaxed the ends of each, with all atoms free in a fixed lattice. It ran a climbing-image nudged elastic band of five inner images on 2 of them, and the one with about the lowest top is given, with a preference for the named bonds and for low ends. The screened hybrid HSE06 then relaxed that route's ends and band again. The values in the double range-separated hybrid HISS are single points on HSE06's structures. A charge's periodic images are removed by this study's own solution of Komsa and Pasquarello's model for layered dielectrics. A band edge is the bulk's in the same functional, lined up by the potential in its layer. Every functional's start, top and end were solved with a search for lower electronic states. This is one step at one site of one model, and another mechanism can be lower. The energies have no vibrations, tunnelling or temperature.", "known_errors": "Against 10 measured activation energies of H₂'s reaction with dangling bonds and of the H's loss, with zero-point terms, HSE06 was 0.35 eV off on average (16% of their size). That missed our marks, but beat predicting no change between like cases. The others' mean misses were: HISS 0.36 eV (17%), r²SCAN 0.39 eV (18%). At the Si and Ge of a channel, its barriers counted from H₂ in the gas were on average 0.33 eV too low (21%), and its energies to free an H atom 0.48 eV too high (18%). Some of the measured barriers count from H₂ dissolved in the oxide, which could move that first error by 0.1 eV (6%) either way. Those are all in Si, SiGe, SiC or SiO₂, and no other material's, passivant's or step's energy was checked. This stack's HSE06 barrier for holes from Si into amorphous SiO₂, as a mean over its interfaces, is 0.73 eV (16%) under the median of 4 laboratories' measurements. This stack's HSE06 barrier for electrons from the valence edge of Si into amorphous SiO₂, as a mean over its interfaces, is 0.51 eV (12%) under the median of 2 laboratories' measurements. In 162 cases drawn at random, a wider search from another seed found a top over 0.1 eV lower in r²SCAN for 11, by up to 1.05 eV (65% of its barrier). In 124 cases, VASP's r²SCAN barrier on the same structures differed by 0.01 eV on average (0.9%).", "notes": ["In HSE06 and r²SCAN H258 ends on Si126 alone, and not midway in a bond.", "In HSE06, HISS and r²SCAN the start has an electron in the stack's own bands, or on atoms further from the site. Its energy then may depend on this thin cell, so no barrier or reaction energy uses it.", "In HSE06, HISS and r²SCAN the end has an electron in the stack's own bands, or on atoms further from the site. Its energy then may depend on this thin cell, so no barrier or reaction energy uses it."], "conventions": "The reaction energy is the end's less the start's. Each is this route's own local minimum, with the reactants or the products side by side, and their lowest form can lie well under it. Atoms keep their numbers in the clean stack, but for added ones and the site's own H, which follow those, and z runs across the layers. Each near atom is given in one periodic image, so a bond may cross the cell's edge. An IAO charge is an atom's charge in our DFT code's intrinsic atomic orbitals. This thin cell's gap is wider than the bulk's, so it can hold a carrier on atoms that it would leave in a thick layer.", "bonds_in_HSE06": {"broken": ["Si126–Si133", "Si133–H258"], "formed": ["Si126–H258"]}, "eV over the neutral passivated site alone and an electron at the conduction edge of Si": {"top": {"HSE06": 2.62, "HISS": 2.78, "r²SCAN": 2.54}}, "paths": {"HSE06": {"distance_along_it_angstrom": [0.0, 0.71, 1.4, 2.27, 3.42, 4.53, 5.38], "uncorrected_energy_eV": [0.0, 0.17, 2.24, 1.87, 1.98, 1.47, 1.23], "lengths_angstrom": {"Si126–Si133": [2.45, 2.53, 3.14, 3.8, 3.6, 3.6, 3.57], "Si126–H258": [3.13, 3.08, 2.9, 3.22, 2.33, 1.55, 1.5], "Si133–H258": [1.48, 1.48, 1.46, 1.48, 1.49, 2.08, 2.47]}}, "r²SCAN": {"distance_along_it_angstrom": [0.0, 0.75, 1.44, 2.21, 3.1, 4.14, 5.04], "uncorrected_energy_eV": [0.0, 0.2, 2.15, 1.87, 1.96, 1.55, 1.28], "lengths_angstrom": {"Si126–Si133": [2.45, 2.55, 3.2, 3.77, 3.61, 3.51, 3.53], "Si126–H258": [3.14, 3.07, 2.92, 3.03, 2.35, 1.61, 1.5], "Si133–H258": [1.48, 1.48, 1.46, 1.48, 1.5, 1.91, 2.41]}}}, "hydrogen's_vibrations_in_r²SCAN": {"moving_atoms_with_all_others_held": ["H258"], "harmonic_modes_per_cm": {"start": [808, 843, 2175], "top": ["245i", 654, 2252], "end": [597, 619, 2065]}, "zero_point_energy_to_add_eV": {"barrier": {"H": -0.057, "D": -0.04}, "reverse_barrier": {"H": -0.023, "D": -0.016}, "reaction_energy": {"H": -0.034, "D": -0.024}}}, "electrons_in_HSE06": {"gap of Si, eV": 1.13, "start": {"iao_charges": {"H258": -0.16, "Si133": 1.17, "Si126": -0.2}, "hirshfeld_spins": {"Si18": 0.01, "Si16": 0.01, "Si35": 0.01, "Si40": 0.01}}, "top": {"iao_charges": {"H258": -0.09, "Si133": 1.07, "Si126": -0.35}, "hirshfeld_spins": {"Si133": 0.43}, "localised orbitals over the valence edge of Si": [{"eV": -0.01, "spin": "down", "filling": 1.0, "largest_shares": {"Si126": 0.3, "Si116": 0.05}}, {"eV": 1.55, "spin": "up", "filling": 1.0, "largest_shares": {"Si133": 0.32, "H258": 0.1, "O215": 0.06, "O234": 0.05}}]}, "end": {"iao_charges": {"H258": -0.09, "Si133": 0.91, "Si126": 0.01}, "hirshfeld_spins": {"Si18": 0.01, "Si16": 0.01, "Si35": 0.01, "Si62": 0.01}}}, "ends_in_HSE06": {"start": [{"atom": "H258", "bonds_angstrom": {"Si133": 1.481}}, {"atom": "Si133", "bonds_angstrom": {"H258": 1.481, "O234": 1.638, "O215": 1.646, "Si126": 2.447}, "bond_angles_degrees": [103.1, 104.8, 106.3, 109.0, 115.2, 117.1]}, {"atom": "Si126", "bonds_angstrom": {"Si146": 2.33, "Si116": 2.398, "Si133": 2.447, "Si117": 2.45}, "bond_angles_degrees": [92.7, 104.5, 106.7, 107.0, 120.5, 121.8]}], "end": [{"atom": "H258", "bonds_angstrom": {"Si126": 1.498}}, {"atom": "Si133", "bonds_angstrom": {"O234": 1.652, "O215": 1.656}, "bond_angles_degrees": [102.2]}, {"atom": "Si126", "bonds_angstrom": {"H258": 1.498, "Si146": 2.326, "Si116": 2.36, "Si117": 2.39}, "bond_angles_degrees": [105.4, 106.6, 107.7, 109.9, 112.2, 114.8]}]}, "near_atoms_in_HSE06_angstrom": {"start": {"H258": [-0.06, -0.26, 0.17], "Si133": [0.16, -1.07, -1.05], "O244": [-0.06, 2.22, -0.15], "O234": [-0.86, -2.35, -0.9], "O215": [1.71, -1.62, -0.96], "Si146": [-1.1, 2.13, -1.39], "Si126": [-0.38, 0.48, -2.86], "O211": [2.82, 0.68, -1.24], "O220": [-2.58, 1.89, -0.76], "Si140": [1.01, 3.15, 0.62], "Si153": [3.13, -0.84, -0.86], "Si9": [-1.74, -3.12, 0.24], "H141": [0.83, 3.01, 2.07], "O243": [-3.04, -2.22, 0.6], "O246": [-0.81, -3.5, 1.53], "O209": [-1.12, 3.54, -2.15], "Si117": [1.37, 1.5, -4.25], "Si116": [-2.26, 0.08, -4.29], "O256": [0.75, -2.83, -3.97], "Si120": [2.28, -2.38, -4.55], "Si115": [-0.76, -3.28, -4.6], "Si107": [2.02, -0.32, -5.7], "Si105": [-1.6, -1.53, -5.9]}, "top, those over 0.1 Å from the start": {"H258": [0.0, 0.0, 0.0], "Si133": [0.37, -1.37, -0.35], "O234": [-0.79, -2.45, -0.7], "O215": [1.87, -1.71, -0.88], "Si126": [-0.32, 0.39, -2.85], "Si153": [3.23, -0.83, -0.86], "Si9": [-1.78, -3.23, 0.34], "O246": [-0.93, -3.67, 1.64]}, "end, those over 0.1 Å from the start": {"H258": [0.08, -0.57, -2.52], "Si133": [0.27, -1.13, -0.12], "O234": [-0.66, -2.44, -0.51], "O215": [1.79, -1.64, -0.54], "Si126": [-0.44, 0.71, -3.1], "Si153": [3.18, -0.84, -0.73], "Si9": [-1.75, -3.24, 0.39], "O246": [-0.95, -3.74, 1.72], "Si117": [1.38, 1.61, -4.36], "Si116": [-2.34, 0.15, -4.38]}}, "other_routes_in_r²SCAN": ["Its top lies 0.18 eV under the given one's."], "run_times": ["r²SCAN relaxation in our DFT code (257 atoms): 65 s on 16 vCPUs (AMD EPYC).", "r²SCAN single point with a search for lower states in our DFT code (257 atoms): 113 s on 16 vCPUs (AMD EPYC).", "sketches of the reaction's routes from a model of springs: 6 s on 2 vCPUs (AMD EPYC).", "searches for saddles and their ends with a learned potential, and not DFT (257 atoms): 31 s on one shared H100.", "r²SCAN single point in our DFT code, 2 runs (257 atoms): 183 to 292 s each on 16 vCPUs (AMD EPYC 9755).", "r²SCAN relaxation of a reaction's end in our DFT code, 4 runs (257 atoms): 193 to 409 s each on 16 vCPUs (AMD EPYC, Intel Xeon).", "r²SCAN elastic band in our DFT code, 2 runs (257 atoms): 1,938 to 2,485 s each on 32 vCPUs (Intel Xeon).", "r²SCAN single point with a search for lower states in our DFT code, 3 runs (257 atoms): 14 to 21 s each on one H100.", "HSE06 relaxation in our DFT code (257 atoms): 22 s on one H200.", "HSE06 single point with a search for lower states in our DFT code (257 atoms): 37 s on one H200.", "HSE06 relaxation of a reaction's end in our DFT code, 2 runs (257 atoms): 21 to 22 s each on one H100.", "HSE06 elastic band in our DFT code (257 atoms): 391 s on one H100.", "HSE06 single point with a search for lower states in our DFT code, 3 runs (257 atoms): 38 to 57 s each on one H100.", "HISS single point with a search for lower states in our DFT code, 3 runs (257 atoms): 49 to 65 s each on one H100.", "HISS single point with a search for lower states in our DFT code (257 atoms): 46 s on one H200.", "r²SCAN displacements of hydrogen in our DFT code, 3 runs (257 atoms): 275 to 804 s each on 16 vCPUs (AMD EPYC, Intel Xeon)."]}